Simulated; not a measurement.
{"property": "capture of carriers at a defect's level", "host": "Hf₀.₅Zr₀.₅O₂ in hafnia's polar orthorhombic form, with Hf and Zr in alternate (001) planes", "formula": "HfZrO4", "space_group": "Pc", "defect": "Sr on a site of Hf next to a vacancy of O", "symbol": "Sr_Hf–v_O", "level": "(+1/0)", "lies_on": "site 2 of O's 4 kinds (2 Hf and 1 Zr at a mean 2.11 Å in the crystal)", "series": ["Capture at the levels of Sr_Hf–v_O in Hf₀.₅Zr₀.₅O₂ in hafnia's polar orthorhombic form, with Hf and Zr in alternate (001) planes", "Capture at the (+1/0) level of Sr_Hf in Hf₀.₅Zr₀.₅O₂ in hafnia's polar orthorhombic form, with Hf and Zr in alternate (001) planes, alone and with a neighbouring defect", "Capture at the (+1/0) level of v_O in Hf₀.₅Zr₀.₅O₂ in hafnia's polar orthorhombic form, with Hf and Zr in alternate (001) planes, alone and with a neighbouring defect"], "method": "Every value is calculated by DFT, and not measured, in our plane-wave PAW DFT code. Each is under its method's name: the screened hybrid HSE06; DD-r²SCAN, which is r²SCAN with a share of 1/ε∞ = 0.205 of unscreened exact exchange; the middle-range hybrid HISS; or plain r²SCAN, whose gap is too narrow. The cell has 144 sites, on r²SCAN's lattice, with one mean-value k-point and smooth cutoffs centred on 510 eV (HSE06 and HISS) and 540 eV (DD-r²SCAN and r²SCAN). Each charge's start came from a search of many sites, shapes and spins in r²SCAN and HSE06, on an earlier build. HSE06 relaxed those starts. To find two states that a downhill path joins, one charge's structure is then given the other charge and relaxed. Each method relaxed both states at those spins, and followed each along the line through the minima, with closed shells kept unpolarised. Lower electronic states were searched for at both minima's structures, and not at the other points. The points take a looser SCF tolerance than the default, which moved a test's energy by under 0.2 meV. Where the carrier leaves its orbital on the defect, the difference of the two curves is extended as a straight line. Levels have Kumagai and Oba's correction (Phys. Rev. B 89, 195205), and count from that method's own band edges. The ions beyond the cell are added, as a second vibration that a point charge displaces, to the relaxation energies, Huang–Rhys factors, light, barriers and cross-sections. Cross-sections follow Alkauskas, Yan and Van de Walle (Phys. Rev. B 90, 075202), on each method's anharmonic curves. All take HSE06's electron–phonon coupling with the bands within 26 meV of the edge, uncorrected for the cell's charge, and a point charge's Sommerfeld factor at HSE06's harmonic mean mass. That analysis is by our own code. There is no spin–orbit coupling, dispersion term, vibrational entropy or narrowing of the gap by vibrations.", "lab_check": {"result": "This kind missed most of the marks that were set before it was compared with measurements. Only its levels passed. The figures are HSE06's, mostly for Si, Ge and GaN, and no gate oxide or silicon nitride was checked.", "levels": "Passed in HSE06 and DD-r²SCAN, and missed in the other two. 55 of 57 were found, and missed by 0.13 eV on average (10% of the gap), and by up to 0.67. DD-r²SCAN's missed by 0.13, HISS's by 0.18 and r²SCAN's by 0.28. Differences within a host missed by 0.14 eV, which is 90% of their mean size, though those over 0.2 eV had the right sign in 93% of pairs. The only three in oxides (Ga₂O₃ and ZnO) were all about 0.4 eV too shallow (34 to 71% of their depth). HSE06's gaps of GaN and AlN are 8% too narrow, and the other hybrids' 5 to 16% too wide. Oxides' gaps may be further off.", "relaxation_energies": "Missed. 20 were too large by 0.17 eV on average (53% of the measured mean), as an offset and not a factor, and the other hybrids' were larger still. In GaN about 0.07 eV of that comes from how the measured ones are defined. Changes within a host were good to 28%, and those over 0.1 eV had the right sign in 96% of pairs. Ten phonon energies were 37% too low, largely as they leave out the ions beyond the cell.", "light": "Missed. All 16 energies were too low, by 0.45 eV on average (17%; DD-r²SCAN's missed by 12% and HISS's by 11%) and by up to 1.3 in ZnO, though changes over 0.2 eV within a host all had the right sign. Ten widths in GaN were within 11% on average, but their order was unreliable.", "cross_sections": "Missed badly. 30 of 44 got a value. The 16 that release under three times their relaxation energy were off by a median factor of 10, and by up to 10⁵. The other 14 were off by a median factor of about 6,000, and by up to 10¹⁰ or more, nearly all too low, as were all 7 at attractive centres.", "barriers": "Missed. The cross-sections' own had a value for only 11, which missed by 0.02 eV on average, or as much as their size. Of the 16 classical barriers on the curves, 8 were under 0.1 eV, and the rest were 0.12 to 2.3 eV. So a high barrier or a small cross-section here doesn't show that the real capture is slow."}, "known_error": "A random sample, of 69 levels of 25 defects, was repeated in HSE06 in a cell about twice as large, at one k-point. In gaps over 2 eV the levels moved by 0.3% of the gap on average, the relaxation energies by 1.5% of their mean and the barriers by 5% of theirs. In narrower gaps those were 1.3%, 7% and 27%, the last mostly in a few cases. Cross-sections typically moved under twofold, but at worst by over 10⁵ (in Ge). By the later, fuller set of those repeats, about one in nine distances between the minima, and one in seven Huang–Rhys factors, moved by 10% or more. Searching 26 crossings in all coordinates changed their barriers by about 20% of their mean, and lowered 5 by over 0.1 eV. In a small cell, VASP's HSE06 repeated 172 sums of the two relaxation energies to 0.3% of their mean in the wider gaps, and to 0.5% in the narrower. In one more it ended in another electronic state, and was 55% higher. A barrier that rests on an extended curve is rough. Searching 61 defects again, with three times the random moves, found a lower state at 7 of their 183 stable charges (4%).", "definitions": "Q is the mass-weighted distance along the straight line from the higher charge's minimum (x = 0) to the lower's (x = 1). A charge's relaxation energy is its energy at the other's structure above its own minimum. Its phonon energy is from the cell's curvature along Q about that minimum, and its Huang–Rhys factor counts the phonons in its relaxation. A barrier on the curves is the least classical energy at which the two states meet, with the carrier at its band's edge. Tunnelling or a crossing off the line can make a real activation energy far lower, and a repulsive centre's field adds to it. Marcus's is (released − λ)²/4λ, for the mean relaxation energy λ, where the two are within twofold. A capture is inverted if it releases more than the final charge's relaxation energy. Light's energies are vertical ones, between the level and that band's edge. They're given where they lie in the gap and both charges keep the carrier on the defect, and don't show that it glows. A width is at half height, for a Gaussian. It takes one vibration along the line for all those in the cell, and so is narrower than they would give wherever soft and stiff ones both take part. A cross-section is for direct capture by many phonons alone, into one final structure, and is the coefficient over √(3kT/m), with the density-of-states mass. It leaves out capture through excited or hydrogen-like states, other vibrations, Auger capture and light, so a real one can be far larger. The carrier is taken to be in its band, though many oxides trap holes by themselves. A host's atom between the sites, with an empty site beside it, has sometimes just swung aside by about 1 Å, with its bonds whole. A small v is a vacancy.", "notes_with_values_in_HSE06_unless_they_name_another_method": ["In this host HSE06 traps a hole with no defect, about 0.35 eV from its band's edge. So a defect binds one only by as much as its level is deeper than that.", "Some of these results are doubtful; see the notes after them."], "band_gap_eV": {"HSE06": 5.62, "DD-r²SCAN": 6.33, "HISS": 6.49, "r²SCAN": 4.47}, "level_above_valence_band_eV": {"HSE06": 0.67, "DD-r²SCAN": 1.02, "HISS": 1.09, "r²SCAN": 0.03}, "distance_between_the_minima_u½Å": {"HSE06": 3.15, "DD-r²SCAN": 3.15, "HISS": 3.18, "r²SCAN": 2.89}, "longest_move_of_an_atom_Å": {"HSE06": 0.36, "DD-r²SCAN": 0.37, "HISS": 0.38, "r²SCAN": 0.33}, "part_of_each_relaxation_energy_from_ions_beyond_the_cell_eV": 0.29, "states": [{"charge": 1, "net_spin_μB": 1, "structure_in_HSE06": "One Sr lies on a 7-fold site of Hf, with 7 O at 2.30 to 2.71 Å. A 3-fold site of O is empty, 1.84 Å from the Sr. Of the host's other atoms, these have drawn together: O–Hf from 3.44 to 2.84 Å.", "relaxation_is_a_rough_one_from_an_extended_curve_in": "HSE06, DD-r²SCAN, HISS and r²SCAN", "relaxation_energy_eV": {"HSE06": 1.17, "DD-r²SCAN": 1.24, "HISS": 1.41, "r²SCAN": 1.16}, "phonon_energy_meV": {"HSE06": 31, "DD-r²SCAN": 32, "HISS": 34, "r²SCAN": 27}, "Huang_Rhys_factor": {"HSE06": 32.0, "DD-r²SCAN": 34.0, "HISS": 37.0, "r²SCAN": 36.0}}, {"charge": 0, "net_spin_μB": 0, "structure_in_HSE06": "One Sr lies on a 7-fold site of Hf, with 7 O at 2.31 to 2.82 Å. A 3-fold site of O is empty, 1.83 Å from the Sr.", "relaxation_energy_eV": {"HSE06": 1.64, "DD-r²SCAN": 1.69, "HISS": 1.82, "r²SCAN": 1.35}, "phonon_energy_meV": {"HSE06": 32, "DD-r²SCAN": 33, "HISS": 34, "r²SCAN": 32}, "Huang_Rhys_factor": {"HSE06": 45.0, "DD-r²SCAN": 46.0, "HISS": 49.0, "r²SCAN": 37.0}}], "electron_capture": {"reaction": "Sr_Hf–v_O(+1) + e⁻ → Sr_Hf–v_O(0)", "centre": "attractive", "energy_released_eV": {"HSE06": 4.95, "DD-r²SCAN": 5.31, "HISS": 5.41, "r²SCAN": 4.43}, "Marcus's_barrier_eV": {"HSE06": 2.22, "DD-r²SCAN": "over 2.5", "HISS": 2.23, "r²SCAN": 2.02}, "emitted_light_eV": {"HSE06": 3.3, "DD-r²SCAN": 3.62, "HISS": 3.58, "r²SCAN": 3.09}, "its_width_at_0_K_eV": {"HSE06": 0.66, "DD-r²SCAN": 0.67, "HISS": 0.69, "r²SCAN": 0.61}, "doubts_on_the_cross_section": "In HSE06 the capture releases over three times its relaxation energy, where one vibration gives far too little, and other routes usually take over. An attractive centre often captures much faster through its hydrogen-like states.", "direct_multiphonon_cross_section_at_300_K_cm²": {"HSE06": "under 1e-24", "DD-r²SCAN": "under 1e-24", "HISS": "under 1e-24", "r²SCAN": "under 1e-24"}, "in_HSE06": {"coupling_eV_per_u½Å": 0.011, "coupling_taken_at": "Sr_Hf–v_O(+1)", "Sommerfeld_factor_at_300_K": 9.2}}, "hole_capture": {"reaction": "Sr_Hf–v_O(0) + h⁺ → Sr_Hf–v_O(+1)", "centre": "neutral", "energy_released_eV": {"HSE06": 0.67, "DD-r²SCAN": 1.02, "HISS": 1.09, "r²SCAN": 0.03}, "barrier_rests_on_an_extended_curve_in": "HSE06, DD-r²SCAN, HISS and r²SCAN", "barrier_on_the_curves_eV": {"HSE06": 0.07, "DD-r²SCAN": 0.01, "HISS": 0.02}, "Marcus's_barrier_eV": {"HSE06": 0.1, "DD-r²SCAN": 0.03, "HISS": 0.04, "r²SCAN": 0.3}, "absorbed_light_that_frees_the_carrier_eV": {"HSE06": 2.32, "DD-r²SCAN": 2.71, "HISS": 2.91, "r²SCAN": 1.38}, "doubts_on_the_cross_section": "A value over 1.7e-14 cm² passes what s-wave scattering allows at 300 K, so it only shows that the capture is very fast.", "direct_multiphonon_cross_section_at_300_K_cm²": {"HSE06": 4.5e-15, "DD-r²SCAN": 3.2e-14, "HISS": 2.1e-14, "r²SCAN": 7.9e-19}, "its_range_among_the_hybrids_in_decades": 0.9, "in_HSE06": {"coupling_eV_per_u½Å": 0.04, "coupling_taken_at": "Sr_Hf–v_O(+1)", "Sommerfeld_factor_at_300_K": 1.0, "coefficient_at_300_K_cm³_per_s": 3.3e-08, "cross_section_cm²": {"150 K": 3.3e-15, "450 K": 5.4e-15}, "its_activation_energy_near_300_K_eV": 0.01}}, "agreement_between_methods": {"the_level_lies": {"in the gap's lower half": "HSE06, DD-r²SCAN, HISS and r²SCAN"}, "the_lower_barrier_on_the_curves_is": {"the hole's": "HSE06, DD-r²SCAN, HISS and r²SCAN"}, "the_electron's_capture_is": {"inverted": "HSE06, DD-r²SCAN, HISS and r²SCAN"}, "the_hole's_capture_is": {"not inverted": "HSE06, DD-r²SCAN, HISS and r²SCAN"}, "range_of_λ_among_the_hybrids_as_percent_of_its_mean": 14}, "atoms_in_HSE06": {"orbital_that_takes_the_carrier": "By Löwdin's projections at x = 0.5 and one k-point, which can make like atoms differ, it has 43% on O10 (mostly p) and 36% on O9 (mostly p), and 9% on the half of the atoms that is furthest from the defect.", "bonds_and_near_distances_that_change_most_Å_from_+1_to_0": ["O9–O10 2.20 → 2.65", "O9–Hf2 2.836 → 3.216", "O9–Sr1 2.646 → 2.404", "O9–Zr3 2.072 → 1.960", "O7–Sr1 2.713 → 2.815", "O10–Hf3 2.111 → 2.010", "O11–Zr3 2.127 → 2.222"], "shortest_distances_between_a_vacancy's_neighbours_Å": ["Hf–Sr 3.72 → 3.73 (3.77 in the perfect crystal)", "Zr–Sr 3.82 → 3.81 (3.72 in the perfect crystal)", "Zr–Hf 3.84 → 3.84 (3.43 in the perfect crystal)"], "columns": "atom | place at x = 0, in Å from the defect's middle | move to x = 1, in Å | moments at x = 0 and 1, in μB | Bader charges likewise", "nearest_atoms": ["O1 | -1.04 2.74 -0.89 | -0.01 0.01 -0.03 | 0.00 0.00 | -1.41 -1.41", "O2 | -0.99 -2.05 1.71 | -0.01 0.01 -0.01 | 0.00 0.00 | -1.36 -1.36", "O3 | 2.30 0.22 -0.51 | 0.03 0.00 -0.02 | 0.00 0.00 | -1.38 -1.37", "Hf1 | -2.31 1.83 0.46 | 0.00 0.01 -0.01 | 0.00 0.00 | 2.74 2.73", "Zr1 | 0.26 1.87 -2.39 | 0.00 0.00 -0.01 | 0.00 0.00 | 2.69 2.69", "O4 | -1.17 -2.02 -1.01 | -0.01 -0.01 -0.02 | 0.00 0.00 | -1.38 -1.38", "O5 | 1.81 -2.30 1.67 | -0.01 -0.03 0.01 | 0.01 0.00 | -1.37 -1.37", "O6 | 1.68 -2.39 -0.99 | 0.00 0.00 -0.01 | 0.00 0.00 | -1.38 -1.38", "O7 | -1.35 0.66 1.93 | -0.10 0.02 0.03 | 0.02 0.00 | -1.40 -1.40", "O8 | -2.84 0.09 -0.41 | 0.00 0.01 0.00 | 0.00 0.00 | -1.39 -1.40", "Zr2 | 2.90 -1.01 2.87 | -0.10 0.09 0.03 | 0.00 0.00 | 2.72 2.73", "Zr3 | 0.12 1.86 2.99 | 0.05 -0.07 -0.05 | 0.00 0.00 | 2.73 2.72", "O10 | 2.25 0.11 4.66 | 0.05 -0.06 0.16 | 0.44 0.00 | -1.09 -1.37", "Hf2 | 0.48 -0.94 5.39 | 0.04 0.02 0.04 | 0.00 0.00 | 2.79 2.78", "O11 | -1.10 3.13 4.17 | 0.00 0.00 -0.01 | 0.00 0.00 | -1.38 -1.39", "Hf3 | 3.17 1.85 5.42 | -0.02 -0.09 0.01 | 0.01 0.00 | 2.79 2.77"]}, "curves_in_HSE06": {"columns": "x | Q in u½Å | the cell's energy in eV above its own minimum, of Sr_Hf–v_O(+1) | of Sr_Hf–v_O(0). Brackets mark a point that the curve leaves out, as one charge's electrons are changing their state there or before it, and a dash one that wasn't obtained.", "points": ["-1.33 | -4.20 | 2.618 | (7.819)", "-1.01 | -3.18 | 1.422 | 5.891", "-0.69 | -2.17 | 0.622 | 4.094", "-0.36 | -1.15 | 0.164 | 2.611", "0.00 | 0.00 | 0.000 | 1.358", "0.25 | 0.79 | 0.067 | 0.747", "0.50 | 1.58 | 0.252 | 0.325", "0.75 | 2.36 | 0.519 | 0.080", "1.00 | 3.15 | (0.740) | 0.000", "1.33 | 4.19 | (0.864) | 0.133", "1.71 | 5.37 | (1.295) | 0.592", "2.09 | 6.59 | – | 1.397", "2.50 | 7.86 | – | 2.602"]}, "host_crystal": {"primitive_cell_Å": ["0.0000 5.0511 0.0000", "-0.0077 0.0000 5.0781", "5.2654 0.0000 -0.0080"], "supercell_matrix": [[-2, 1, -1], [1, -2, -1], [-1, -2, 1]], "nearest_image_Å": 12.5, "means_over_directions_in_r²SCAN": {"optical_permittivity": 4.88, "static_permittivity": 23.6, "mean_longitudinal_optical_phonon_meV": 83}, "masses_of_one_band_and_valley_in_HSE06": {"electron": {"density_of_states": 1.8, "harmonic_mean": 1.8}, "hole": {"density_of_states": 2.5, "harmonic_mean": 1.7}}}, "notes_on_the_results": {"notes_with_values_in_HSE06_unless_they_name_another_method": ["Sr_Hf–v_O(+1) is never the lowest charge (a negative U), by at least 0.30 eV: +2 and 0 are equal at 0.97 eV from the valence band's edge.", "With no defect, this host traps two holes in HSE06 as an O–O bond, and this level is little deeper than that, if at all. "]}, "run_times": ["HSE06 relaxation and search for lower electronic states in our DFT code, 3 runs (143 atoms): 29 to 32 s each on one H100.", "HSE06 in our DFT code: both charges' relaxations, the points of both curves, and the searches for lower electronic states (143 atoms): 217 s on one H100.", "HSE06 relaxation of the perfect supercell, and band edges in the primitive cell, in our DFT code (144 atoms): 24 s on one H200.", "HSE06 electron–phonon couplings with the band edges in our DFT code (143 atoms): 98 s on one H100.", "DD-r²SCAN in our DFT code: both charges' relaxations, the points of both curves, and the searches for lower electronic states (143 atoms): 335 s on one H100.", "DD-r²SCAN relaxation of the perfect supercell, and band edges in the primitive cell, in our DFT code (144 atoms): 24 s on one H200.", "HISS in our DFT code: both charges' relaxations, the points of both curves, and the searches for lower electronic states (143 atoms): 302 s on one H100.", "HISS relaxation of the perfect supercell, and band edges in the primitive cell, in our DFT code (144 atoms): 34 s on one H200.", "r²SCAN in our DFT code: both charges' relaxations, the points of both curves, and the searches for lower electronic states (143 atoms): 1,079 s on 32 vCPUs (AMD EPYC 9755).", "r²SCAN relaxation of the perfect supercell, and band edges in the primitive cell, in our DFT code (144 atoms): 17 s on 32 vCPUs (AMD EPYC)."]}